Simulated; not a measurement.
{"formula": "Cs2RuCl5F", "space_group": "I4mm", "property": "relaxed structure and formation energy", "method": {"name": "r²SCAN+rVV10", "program": "dft"}, "notes": ["A learned potential took the relaxation's first steps, and DFT finished it. No distortion of lower symmetry was looked for, except any that an order of spins or orbitals brings, so the crystal may be unstable against one.", "The hull is built from a list of measured and predicted phases of these elements, in the same method. Most of those were relaxed by a learned potential and then loosely by DFT, which in a few left the potential's cell as it was.", "In our tests the cohesive energies of 22 transition metals missed by 0.4 eV per atom on average, and a compound carries its elements' errors in proportion.", "A label such as Cl1 counts that element's sites, in the structure's order.", "The formation energy is relative to bcc Cs, hcp Ru, Cl₂ molecules and F₂ molecules.", "Our list of phases has no other structure of this formula, so none was compared.", "Its gap is called direct or indirect in the zone of the magnetic cell, which is twice as large as the crystal's primitive cell and folds its bands.", "Without a U, the gap in r²SCAN+rVV10 of a compound with moments on an open d shell can be several times too narrow.", "The calculation leaves out spin–orbit coupling, which is strong on Ru, and can change or remove the moments, and with them the order and any gap.", "r²SCAN+rVV10 can choose the wrong magnetic order, or give one to a crystal that really has none."], "structure": {"cell": {"a": 7.147, "c": 9.915}, "sites": [["Cs", "4b", 0, 0.5, 0], ["Ru", "2a", 0, 0, 0.2475], ["Cl", "2a", 0, 0, 0.0156], ["Cl", "8c", 0.233, 0.233, 0.2509], ["F", "2a", 0, 0, 0.4393]], "relaxed_in": "r²SCAN+rVV10", "before_relaxation": {"source": "a calculated one from the Alexandria database", "space_group": "I4mm", "cell": {"a": 7.426, "c": 10.299}, "sites": [["Cs", "4b", 0, 0.5, 0], ["Ru", "2a", 0, 0, 0.2478], ["Cl", "2a", 0, 0, 0.0226], ["Cl", "8c", 0.2253, 0.2253, 0.2511], ["F", "2a", 0, 0, 0.4367]]}}, "values": {"formation_energy_eV_per_atom": -1.779, "energy_above_hull_meV_per_atom": 11, "cohesive_energy_eV_per_atom": 3.52, "band_gap_eV": 0.59, "gap_is_direct": false, "least_direct_gap_eV": 0.6, "density_g_per_cm3": 3.69, "volume_Å3_per_atom": 28.13, "magnetic_order": "antiferromagnetic", "kind_of_order_is_decided_in_this_method": true, "net_moment_μB_per_formula_unit": 0.0, "dimensions_of_bonding": 3, "is_polar": true, "nearest_neighbours_Å": {"Ru–F": 1.9, "Ru–Cl": 2.3, "Cs–Cl": 3.54}, "neighbours": {"Cs": "10 Cl (4 at 3.54, 4 at 3.55 and 2 at 3.58 Å) and 2 F at 3.62 Å [CsCl₁₀F₂ cuboctahedron]", "Ru": "1 F at 1.90 Å and 5 Cl (1 at 2.30 and 4 at 2.36 Å) [RuFCl₅ octahedron]", "Cl1": "1 Ru at 2.30 Å and 4 Cs at 3.58 Å", "Cl2": "1 Ru at 2.36 Å and 4 Cs (2 at 3.54 and 2 at 3.55 Å)", "F": "1 Ru at 1.90 Å and 4 Cs at 3.62 Å"}, "lowest_mixture_of_other_formulas": [{"formula": "Cs2RuCl6", "space_group": "Fm-3m", "share_of_atoms": 0.833, "formation_energy_eV_per_atom": -1.617, "structure_is_by_analogy": true}, {"formula": "Cs2RuF6", "space_group": "P-3m1", "share_of_atoms": 0.167, "formation_energy_eV_per_atom": -2.655, "structure_is_by_analogy": true}], "energy_above_that_mixture_meV_per_atom": 11}, "notes_on_the_results": {"on_the_method": {"known_error": "On compounds with a large volume per atom in our tests, it missed measured formation enthalpies by 0.06 eV per atom and volumes by 1.7% on average. Its competing phases and elements may have used any of our builds. Put on one zero, their energies agreed within 0.13 meV per atom in nine of ten, but about one magnetic run in fifty ended in another state."}}, "run_times": {"relaxation_and_ground_state": ["The learned potential PET-MAD, first guess at the structure, which DFT may not use (9 atoms): 8 s on 4 vCPUs (AMD EPYC).", "r²SCAN+rVV10 single point, 7 runs: from 8 s (9 atoms, 75 k-points, spin-polarised) to 36 s (9 atoms, 6×6×6 k-mesh, spin-polarised) on 4 vCPUs, summing to 1.9 min.", "r²SCAN+rVV10 single point, 3 runs (18 atoms, spin-polarised): from 7 s (32 k-points, light settings) to 15 s (72 k-points) on 16 vCPUs (Intel Xeon), summing to 32 s.", "r²SCAN+rVV10 relaxation (9 atoms, 75 k-points, spin-polarised, 5 steps): 11 s on 16 vCPUs (Intel Xeon).", "r²SCAN+rVV10 single point with band energies, 2 runs (18 atoms, 72 k-points, spin-polarised): 17 s (bands at 29 k-points) and 22 s (bands at 46 k-points) on 16 vCPUs (AMD EPYC).", "Together these used 30 vCPU-minutes."]}}